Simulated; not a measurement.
{"formula": "GdPdTl", "space_group": "P-62m", "property": "relaxed structure and formation energy", "method": {"name": "r²SCAN", "program": "our DFT code", "known_error": "On alloys and other crystals with few anions or none in our tests, it missed measured formation enthalpies by 0.05 eV per atom and volumes by 1.5% on average. Its competing phases and elements may have used one too. Put on one zero, their energies agreed within 0.13 meV per atom in nine of ten, but about one magnetic run in fifty ended in another state."}, "notes": ["The values with spin–orbit coupling rest on a further run, with no atom moved and the spins started along c. All the others leave it out. In our tests on six compounds, our DFT code and VASP differed by 0.01 eV per atom on average in the coupling's effect on the formation energy.", "The hull is built from a list of measured and predicted phases of these elements, in the same method. Most of those were relaxed by a learned potential and then loosely by DFT, which in a few left the potential's cell as it was.", "In our tests the cohesive energies of 22 transition metals missed by 0.4 eV per atom on average, and a compound carries its elements' errors in proportion.", "Without spin–orbit coupling, which lowers free atoms of Tl, Pb, Bi and Po, the cohesive energy is too high.", "The states at the Fermi level are averaged over about 0.1 eV.", "A label such as Pd1 counts that element's sites, in the structure's order.", "Our list of phases has no other structure of this formula, so none was compared.", "r²SCAN can choose the wrong magnetic order in a metal."], "values": {"formation_energy_eV_per_atom": -0.692, "energy_above_hull_meV_per_atom": 0, "cohesive_energy_eV_per_atom": 4.09, "band_gap_eV": 0.0, "states_at_fermi_level_per_eV_per_atom": 0.54, "unenhanced_sommerfeld_coefficient_mJ_per_K2_per_mol_of_atoms": 1.28, "density_g_per_cm3": 11.45, "volume_Å3_per_atom": 22.62, "magnetic_order": "ferromagnetic", "kind_of_order_is_decided_in_this_method": true, "net_moment_μB_per_formula_unit": 7.46, "formation_energy_with_spin_orbit_eV_per_atom": -0.72, "band_gap_with_spin_orbit_eV": 0.0, "states_at_fermi_level_with_spin_orbit_per_eV_per_atom": 0.53, "dimensions_of_bonding": 3, "is_polar": false, "nearest_neighbours_Å": {"Pd–Tl": 2.82, "Gd–Pd": 3.06}, "neighbours": {"Gd": "5 Pd (4 at 3.06 and 1 at 3.15 Å) and 6 Tl (2 at 3.23 and 4 at 3.38 Å)", "Pd1": "6 Tl at 2.82 Å and 3 Gd at 3.15 Å", "Pd2": "3 Tl at 2.91 Å and 6 Gd at 3.06 Å", "Tl": "4 Pd (2 at 2.82 and 2 at 2.91 Å) and 6 Gd (2 at 3.23 and 4 at 3.38 Å)"}, "shortest_distances_of_other_pairs_Å": {"Tl–Tl": 3.57, "Gd–Gd": 3.87, "Pd–Pd": 3.87}, "lowest_mixture_of_other_formulas": [{"formula": "Gd2Pd2Tl", "space_group": "P4/mbm", "share_of_atoms": 0.833, "formation_energy_eV_per_atom": -0.787, "structure_is_by_analogy": true}, {"formula": "Tl", "share_of_atoms": 0.167}], "energy_above_that_mixture_meV_per_atom": -36}, "measured": ["Measured at an unlisted temperature: a = 7.766 Å and c = 3.807 Å (Zeitschrift für Metallkunde 65, 40, 1974; COD 1523616). The relaxed volume is 2.4% larger. In the measured cell, the relaxed fractional coordinates put every atom within 0.15 Å of its measured place. One Tl atom's 2 nearest Tl in the measured crystal lie at a mean of 3.30 Å, and in the relaxed one the same atoms lie at a mean of 3.57 Å. One Pd atom's 6 nearest Tl in the measured crystal lie at a mean of 2.69 Å, and in the relaxed one the same atoms lie at a mean of 2.82 Å. Either the calculation or the measurement may be at fault, since published coordinates are often much less sure than the cell.", "Measured: volume 22.09 Å³/atom (diffraction)."], "structure": {"cell": {"a": 7.795, "c": 3.869}, "sites": [["Gd", "3f", 0.4042, 0, 0], ["Pd", "1a", 0, 0, 0], ["Pd", "2d", "1/3", "2/3", 0.5], ["Tl", "3g", 0.7359, 0, 0.5]], "relaxed_in": "r²SCAN", "before_relaxation": {"source": "a measured one from the Crystallography Open Database", "space_group": "P-62m", "cell": {"a": 7.766, "c": 3.807}, "sites": [["Gd", "3f", 0.415, 0, 0], ["Pd", "1a", 0, 0, 0], ["Pd", "2d", "1/3", "2/3", 0.5], ["Tl", "3g", 0.755, 0, 0.5]]}}, "notes_on_the_results": {"notes": ["DFT reaches this structure both by itself and after a learned potential has taken the relaxation's first steps. No distortion of lower symmetry was looked for, except any that an order of spins or orbitals brings, so the crystal may be unstable against one.", "The formation energy is relative to ferromagnetic hcp Gd, fcc Pd (ferromagnetic in r²SCAN, unlike the real metal; the moments lower it by about 10 meV per atom) and hcp Tl.", "The relaxed crystal is itself among the listed phases, one from the Materials Project, and the Materials Project or the COD lists a sample in its space group."]}, "run_times": {"relaxation_and_ground_state": ["Our DFT code, r²SCAN single point, 6 runs (9 atoms, spin-polarised): from 19 s (54 k-points) to 45 s (250 k-points, light settings) on 4 vCPUs (AMD EPYC), summing to 3.2 min.", "Our DFT code, r²SCAN single point, 9 runs (spin-polarised): from 16 s (18 atoms, 5×5×5 k-mesh, light settings) to 3.8 min (18 atoms, 512 k-points) on 16 vCPUs (AMD EPYC), summing to 8.4 min.", "Our DFT code, r²SCAN relaxation, 4 runs (spin-polarised): from 19 s (9 atoms, 250 k-points, 5 steps) to 3.3 min (18 atoms, 512 k-points, 4 steps) on 16 vCPUs (AMD EPYC), summing to 5.6 min.", "Our DFT code, r²SCAN relaxation (9 atoms, 112 k-points, spin-polarised, 4 steps): 39 s on 4 vCPUs (AMD EPYC).", "Our DFT code, r²SCAN single point with band energies (9 atoms, 1,024 k-points, bands at 128 k-points, spin-polarised): 56 s on 16 vCPUs (AMD EPYC).", "Our DFT code, r²SCAN single point with density of states (9 atoms, 128 k-points, 1,024-point k-mesh for the density of states, spin-polarised): 19 s on 16 vCPUs (AMD EPYC).", "Our DFT code, r²SCAN+SOC single point with density of states (9 atoms, 128 k-points, 1,024-point k-mesh for the density of states): 6.5 min on 16 vCPUs (AMD EPYC).", "Together these used 6.1 vCPU-hours."]}}